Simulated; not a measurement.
{"formula": "Ca3GeO", "space_group": "Pm-3m", "property": "quasiparticle band gap", "method": {"name": "G₀W₀ from HSE06, without phonons or spin–orbit coupling, but for the values that name the coupling", "program": "dft", "known_error": "In our tests on six crystals whose gaps in r²SCAN are too narrow to start from, G₀W₀ from HSE06 without spin–orbit coupling was 0.1 to 0.5 eV wider than the measured gap."}, "notes": ["For the gap with spin–orbit coupling, each band edge is moved as the coupling moves it in r²SCAN.", "The DFT code gives the quasiparticle levels, and our own scripts extrapolate them in plane waves and k-points and interpolate them onto a denser mesh of k-points.", "The remaining notes are on the crystal's structure and ground state.", "A measured crystal that otherwise matches it is reported with a distortion to a lower symmetry, which the calculated one lacks."], "values": {"band_gap_eV": 0.9, "gap_type": "direct", "valence_top_at": "Γ", "conduction_bottom_at": "Γ", "least_direct_gap_eV": 0.9, "numerical_error_eV": 0.05, "quasiparticle_weight_at_valence_top": 0.74, "quasiparticle_weight_at_conduction_bottom": 0.74, "gap_between_the_same_states_in_HSE06_eV": 0.48, "gap_between_the_same_states_with_bare_exchange_eV": 4.7, "band_gap_with_spin_orbit_eV": 0.84, "least_direct_gap_with_spin_orbit_eV": 0.84}, "measured": ["Measured on Ca3GeO (Imma): band gap 0.8 eV (powder, diffuse reflectance).", "Measured on Ca3GeO (Imma): optical gap 0.8 eV (from a Tauc plot for a direct gap, at room temperature, by diffuse reflectance, on a pressed powder)."], "structure": {"cell": {"a": 4.704}, "sites": [["Ca", "3c", 0, 0.5, 0.5], ["Ge", "1a", 0, 0, 0], ["O", "1b", 0.5, 0.5, 0.5]], "relaxed_in": "r²SCAN", "starting_structure": "a calculated one from the Materials Project"}, "ground_state": {"method": "r²SCAN", "program": "dft", "energy_above_hull_meV_per_atom": 0, "band_gap_eV": 0.24, "magnetic_order": "none"}, "notes_on_the_results": {"notes": ["On 256 k-points, with the screening and the empty bands cut off at 100 eV, G₀W₀'s gap is an unconverged 0.87 eV. Extrapolating the mesh, from 125 and 256 points, changes that by +0.01 eV. Extrapolating the basis, by runs with harder PAW files and cutoffs of up to 400 eV on a coarser mesh, and by a remainder that is fitted to higher cutoffs in small cells, changes it by +0.02 eV. The numerical error is about ±0.05 eV, mostly from the basis.", "With the coupling, r²SCAN's least direct gap is 0.18 eV. Its bands are taken not to be inverted, since the states on the gap's two sides don't exchange their weights on the elements."]}, "run_times": {"this_property": ["G₀W₀@HSE06 quasiparticle energies with their ground state, 3 runs (5 atoms, 261 bands, 100 eV screening cutoff): from 32 s (4 k-points) to 5.8 min (5×5×5 k-mesh) on 4 vCPUs, summing to 9.6 min.", "G₀W₀@HSE06 quasiparticle energies with their ground state, 4 runs (5 atoms): from 27 s (4 k-points, 526 bands, 165 eV screening cutoff) to 13 min (4 k-points, 1,916 bands, 400 eV screening cutoff) on 16 vCPUs (AMD EPYC), summing to 17 min.", "HSE06 ground state for G₀W₀, with its SCF unconverged (5 atoms, 4 k-points): 8 s on 4 vCPUs (Intel Xeon).", "HSE06 ground state for G₀W₀, with its SCF unconverged, 3 runs (5 atoms, 4 k-points): 6 to 7 s each on 16 vCPUs (AMD EPYC), summing to 19 s.", "r²SCAN single point with band energies, 2 runs (5 atoms): 3 s (128 k-points, bands at 6 k-points) and 6 s (256 k-points, bands at 9 k-points) on 4 vCPUs.", "r²SCAN+SOC single point with band energies (5 atoms, 128 k-points, with a search for the band edges): 25 s on 16 vCPUs (Intel Xeon).", "r²SCAN+SOC single point with band energies (5 atoms, 128 k-points, bands at 6 k-points): 15 s on 4 vCPUs (AMD EPYC).", "Together these used 5.5 vCPU-hours."]}}